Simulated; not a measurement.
{"series": "Wet etching by HCl, with 3 further water molecules: Si–OSiH₃, with F or CH₃ on the centre", "what_changes": "the number of CH₃ groups on the centre", "about": "These values are gathered from the members' own records, and the series may have further members that aren't given here. A pair of members is compared in the methods that have both. The methods disagree on it if two put it in opposite orders, each by more than any stated margin, and it's otherwise too close to tell if one is within that margin. Signs are counted likewise. A percentage is null where the mean size is within the margin. Agreement between methods doesn't show that they're right.", "quantities": [{"quantity": "the free-energy barrier at 25 °C, in kJ/mol, as the largest rise from the separate reactants, their complex or an intermediate", "methods_and_checks": ["Each cluster is a free molecule, whose name gives the bond that breaks after a dash, or as atoms 1 and 2 of its SMILES, and one step's rate isn't a film's etch rate. The functionals' values are def2-TZVPD single points by PySCF 2.15.1, in SMD water unless another continuum is named, on B3LYP-D4's structures, which a learned potential proposed, and with B3LYP-D4's vibrations. Any CCSD(T) is Psi4 1.11's DLPNO, with MP2's correction to the basis limit and ωB97M-V's solvation. The separate reactants are the cluster alone, and the etchant with its waters, each at 1 mol/L but for water, which is pure. Every method's barrier is along the path whose top is the lowest found by ωB97M-V, though it may start from a minimum beside that path, and every method's highest free energy is on that same path, which needn't be the lowest by the other methods. These calculations missed their check against measurements. ωB97M-V's barriers are 13 kJ/mol (17%) off on average for molecules in water, and order 49 of 53 clearly different pairs rightly, but its differences are about as far off as the measured ones are large. Against films' etch rates it's 27 kJ/mol (30%) off for Si, Ge and their compounds, and 44 (54%) too low for metals' oxides. It orders only 24 of 35 clear pairs of films rightly, and wrongly makes nitride faster than silica in dilute HF, and Ge slower than Si in H₂O₂.", "The etchant's parts start together, and the cost of bringing them together from a dilute bath is left out."], "members": [{"member": "SiF₃–OSiH₃", "note": "Associative. Its zero leaves out the coming together of Cl⁻ and H₃O⁺ from a dilute bath, whose free energy is +22 kJ/mol by ωB97M-V at 1 mol/L, from three waters round each.", "ωB97M-V": 75.0, "PBE0-D3(BJ)": 83.8, "r²SCAN-D4": 79.3, "LC-ωPBE-D3(BJ)": 76.5, "CCSD(T)": 84.6, "ωB97M-V in C-PCM": 87.7}, {"member": "Si(CH₃)₃–OSiH₃", "note": "Direct. Its zero leaves out the coming together of Cl⁻ and H₃O⁺ from a dilute bath, whose free energy is +22 kJ/mol by ωB97M-V at 1 mol/L, from three waters round each.", "ωB97M-V": 87.2, "PBE0-D3(BJ)": 95.3, "r²SCAN-D4": 100.2, "LC-ωPBE-D3(BJ)": 91.7, "ωB97M-V in C-PCM": 86.8}], "agreement": {"margin": 4.0, "all methods": {"on_each_member's_sign": {"agree": 2, "disagree": 0}, "on_each_pair's_order": {"agree": 0, "disagree": 0, "too_close_to_tell": 1}}, "PBE0-D3(BJ) against ωB97M-V": {"on_each_member's_sign": {"agree": 2, "disagree": 0}, "on_each_pair's_order": {"agree": 1, "disagree": 0}, "mean_difference": 8.45, "mean_absolute_difference_as_percent_of_the_mean_size": 10.4, "mean_absolute_difference_in_changes_between_members_as_percent_of_their_mean_size": 5.7}, "r²SCAN-D4 against ωB97M-V": {"on_each_member's_sign": {"agree": 2, "disagree": 0}, "on_each_pair's_order": {"agree": 1, "disagree": 0}, "mean_difference": 8.65, "mean_absolute_difference_as_percent_of_the_mean_size": 10.7, "mean_absolute_difference_in_changes_between_members_as_percent_of_their_mean_size": 71.3}, "LC-ωPBE-D3(BJ) against ωB97M-V": {"on_each_member's_sign": {"agree": 2, "disagree": 0}, "on_each_pair's_order": {"agree": 1, "disagree": 0}, "mean_difference": 3.0, "mean_absolute_difference_as_percent_of_the_mean_size": 3.7, "mean_absolute_difference_in_changes_between_members_as_percent_of_their_mean_size": 24.6}, "ωB97M-V in C-PCM against ωB97M-V": {"on_each_member's_sign": {"agree": 2, "disagree": 0}, "on_each_pair's_order": {"agree": 0, "disagree": 0, "too_close_to_tell": 1}, "mean_difference": 6.15, "mean_absolute_difference_as_percent_of_the_mean_size": 8.1, "mean_absolute_difference_in_changes_between_members_as_percent_of_their_mean_size": 107.4}}}, {"quantity": "the path's highest free energy above the separate reactants at 25 °C, in kJ/mol", "methods_and_checks": ["Each cluster is a free molecule, whose name gives the bond that breaks after a dash, or as atoms 1 and 2 of its SMILES, and one step's rate isn't a film's etch rate. The functionals' values are def2-TZVPD single points by PySCF 2.15.1, in SMD water unless another continuum is named, on B3LYP-D4's structures, which a learned potential proposed, and with B3LYP-D4's vibrations. Any CCSD(T) is Psi4 1.11's DLPNO, with MP2's correction to the basis limit and ωB97M-V's solvation. The separate reactants are the cluster alone, and the etchant with its waters, each at 1 mol/L but for water, which is pure. Every method's barrier is along the path whose top is the lowest found by ωB97M-V, though it may start from a minimum beside that path, and every method's highest free energy is on that same path, which needn't be the lowest by the other methods. These calculations missed their check against measurements. ωB97M-V's barriers are 13 kJ/mol (17%) off on average for molecules in water, and order 49 of 53 clearly different pairs rightly, but its differences are about as far off as the measured ones are large. Against films' etch rates it's 27 kJ/mol (30%) off for Si, Ge and their compounds, and 44 (54%) too low for metals' oxides. It orders only 24 of 35 clear pairs of films rightly, and wrongly makes nitride faster than silica in dilute HF, and Ge slower than Si in H₂O₂.", "The etchant's parts start together, and the cost of bringing them together from a dilute bath is left out."], "members": [{"member": "SiF₃–OSiH₃", "ωB97M-V": 75.0, "PBE0-D3(BJ)": 83.8, "r²SCAN-D4": 79.3, "LC-ωPBE-D3(BJ)": 76.5, "CCSD(T)": 84.6, "ωB97M-V in C-PCM": 87.7}, {"member": "Si(CH₃)₃–OSiH₃", "ωB97M-V": 87.2, "PBE0-D3(BJ)": 95.3, "r²SCAN-D4": 100.2, "LC-ωPBE-D3(BJ)": 91.7, "ωB97M-V in C-PCM": 86.8}], "agreement": {"margin": 4.0, "all methods": {"on_each_member's_sign": {"agree": 2, "disagree": 0}, "on_each_pair's_order": {"agree": 0, "disagree": 0, "too_close_to_tell": 1}}, "PBE0-D3(BJ) against ωB97M-V": {"on_each_member's_sign": {"agree": 2, "disagree": 0}, "on_each_pair's_order": {"agree": 1, "disagree": 0}, "mean_difference": 8.45, "mean_absolute_difference_as_percent_of_the_mean_size": 10.4, "mean_absolute_difference_in_changes_between_members_as_percent_of_their_mean_size": 5.7}, "r²SCAN-D4 against ωB97M-V": {"on_each_member's_sign": {"agree": 2, "disagree": 0}, "on_each_pair's_order": {"agree": 1, "disagree": 0}, "mean_difference": 8.65, "mean_absolute_difference_as_percent_of_the_mean_size": 10.7, "mean_absolute_difference_in_changes_between_members_as_percent_of_their_mean_size": 71.3}, "LC-ωPBE-D3(BJ) against ωB97M-V": {"on_each_member's_sign": {"agree": 2, "disagree": 0}, "on_each_pair's_order": {"agree": 1, "disagree": 0}, "mean_difference": 3.0, "mean_absolute_difference_as_percent_of_the_mean_size": 3.7, "mean_absolute_difference_in_changes_between_members_as_percent_of_their_mean_size": 24.6}, "ωB97M-V in C-PCM against ωB97M-V": {"on_each_member's_sign": {"agree": 2, "disagree": 0}, "on_each_pair's_order": {"agree": 0, "disagree": 0, "too_close_to_tell": 1}, "mean_difference": 6.15, "mean_absolute_difference_as_percent_of_the_mean_size": 8.1, "mean_absolute_difference_in_changes_between_members_as_percent_of_their_mean_size": 107.4}}}, {"quantity": "the free energy of the whole reaction with the neutral reagent, between separate molecules with no explicit water at 25 °C, in kJ/mol", "methods_and_checks": ["Each cluster is a free molecule, whose name gives the bond that breaks after a dash, or as atoms 1 and 2 of its SMILES, and one step's rate isn't a film's etch rate. The functionals' values are def2-TZVPD single points by PySCF 2.15.1, in SMD water unless another continuum is named, on B3LYP-D4's structures, which a learned potential proposed, and with B3LYP-D4's vibrations. Any CCSD(T) is Psi4 1.11's DLPNO, with MP2's correction to the basis limit and ωB97M-V's solvation. The separate reactants are the cluster alone, and the etchant with its waters, each at 1 mol/L but for water, which is pure.", "Against eight measured equilibria, ωB97M-V's net reactions are 28 kJ/mol (109%) too favourable for the four in which HF replaces a borate's OH, and 6 (47%) off on average for the rest."], "members": [{"member": "SiF₃–OSiH₃", "ωB97M-V": 33.2, "PBE0-D3(BJ)": 29.7, "r²SCAN-D4": 31.8, "LC-ωPBE-D3(BJ)": 34.2, "CCSD(T)": 36.4, "ωB97M-V in C-PCM": 39.3}, {"member": "Si(CH₃)₃–OSiH₃", "ωB97M-V": -6.8, "PBE0-D3(BJ)": -11.5, "r²SCAN-D4": -6.7, "LC-ωPBE-D3(BJ)": -6.1, "CCSD(T)": -5.5, "ωB97M-V in C-PCM": -0.4}], "agreement": {"margin": 4.0, "all methods": {"on_each_member's_sign": {"agree": 1, "disagree": 0, "too_close_to_tell": 1}, "on_each_pair's_order": {"agree": 1, "disagree": 0}}, "PBE0-D3(BJ) against ωB97M-V": {"on_each_member's_sign": {"agree": 2, "disagree": 0}, "on_each_pair's_order": {"agree": 1, "disagree": 0}, "mean_difference": -4.1, "mean_absolute_difference_as_percent_of_the_mean_size": 20.5, "mean_absolute_difference_in_changes_between_members_as_percent_of_their_mean_size": 3.0}, "r²SCAN-D4 against ωB97M-V": {"on_each_member's_sign": {"agree": 2, "disagree": 0}, "on_each_pair's_order": {"agree": 1, "disagree": 0}, "mean_difference": -0.65, "mean_absolute_difference_as_percent_of_the_mean_size": 3.8, "mean_absolute_difference_in_changes_between_members_as_percent_of_their_mean_size": 3.8}, "LC-ωPBE-D3(BJ) against ωB97M-V": {"on_each_member's_sign": {"agree": 2, "disagree": 0}, "on_each_pair's_order": {"agree": 1, "disagree": 0}, "mean_difference": 0.85, "mean_absolute_difference_as_percent_of_the_mean_size": 4.3, "mean_absolute_difference_in_changes_between_members_as_percent_of_their_mean_size": 0.7}, "CCSD(T) against ωB97M-V": {"on_each_member's_sign": {"agree": 2, "disagree": 0}, "on_each_pair's_order": {"agree": 1, "disagree": 0}, "mean_difference": 2.25, "mean_absolute_difference_as_percent_of_the_mean_size": 11.2, "mean_absolute_difference_in_changes_between_members_as_percent_of_their_mean_size": 4.7}, "ωB97M-V in C-PCM against ωB97M-V": {"on_each_member's_sign": {"agree": 1, "disagree": 0, "too_close_to_tell": 1}, "on_each_pair's_order": {"agree": 1, "disagree": 0}, "mean_difference": 6.25, "mean_absolute_difference_as_percent_of_the_mean_size": 31.2, "mean_absolute_difference_in_changes_between_members_as_percent_of_their_mean_size": 0.8}}}]}